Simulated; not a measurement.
{"formula": "Li4SrAs2", "space_group": "R-3m", "property": "spin–orbit splittings at the band edges", "method": {"name": "r²SCAN with spin–orbit coupling", "program": "dft", "known_error": "In our tests on 11 semiconductors with no atom heavier than tellurium, r²SCAN's split-off energies were typically 5% under the measured ones (in Carrier and Wei, arXiv:cond-mat/0403409), while its gaps are usually too narrow, and its spin splittings have had only one test against measurement (Sakano et al., arXiv:1205.3005)."}, "notes": ["The bands, and so the gap, were made self-consistent with spin–orbit coupling, with no atom moved.", "The crystal has an inversion, which with time reversal keeps every level twofold, so no band's spins are split.", "Coordinates of k are in the reciprocal axes of the conventional cell.", "The remaining notes are on the crystal's structure and ground state.", "The gap in r²SCAN is typically 20 to 30% too narrow, by our tests."], "values": {"r²SCAN_gap_without_the_coupling_eV": 1.29, "r²SCAN_gap_with_the_coupling_eV": 1.2, "valence_top_at": "Γ", "conduction_bottom_at": "zone-boundary point k = (0, 0.5, 1)", "valence_split_off_energy_eV": 0.26, "valence_spin_splitting_meV": 0, "valence_spin_splitting_coefficient_α_eV_Å": 0, "conduction_spin_splitting_meV": 0, "conduction_spin_splitting_coefficient_α_eV_Å": 0}, "structure": {"cell": {"a": 4.401, "c": 24.042}, "sites": [["Li", "6c", 0, 0, 0.1375], ["Li", "6c", 0, 0, 0.4295], ["Sr", "3a", 0, 0, 0], ["As", "6c", 0, 0, 0.2465]], "relaxed_in": "r²SCAN", "starting_structure": "a calculated one, made by putting other elements into a structure from the Materials Project or the Crystallography Open Database and relaxing it with the learned potential PET-OMat"}, "ground_state": {"method": "r²SCAN", "program": "dft", "energy_above_hull_meV_per_atom": 0, "magnetic_order": "none"}, "notes_on_the_results": {"notes": ["Without the coupling, the valence edge at Γ has three levels within 299 meV. With it, the second pair of levels there lies 121 meV lower than the first, and the third 444 meV lower. That fits one threefold level which the crystal field has split, with a split-off energy of 262 meV, though the levels' orbitals weren't examined.", "Without the coupling, the conduction edge isn't a threefold level that lies clear of the other bands, so it gets no split-off energy."]}, "run_times": {"this_property": ["r²SCAN+SOC single point with band energies (7 atoms, 75 k-points, with a search for the band edges over many further k-points): 10 s on 16 vCPUs (Intel Xeon)."]}}